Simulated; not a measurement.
{"formula": "Ba2Zn2As2O", "space_group": "C2/m", "property": "orbital make-up of the electronic states", "method": {"name": "r²SCAN, with Löwdin's projections of the states", "program": "our DFT code", "known_error": "In our tests on 61 crystals, our DFT code and VASP agreed within 0.05 eV on a centre and 1 point on a share nine times in ten, but another choice of orbitals often changes a share by 10 to 60% of itself, and typically moves a centre by 0.1 eV, or by 0.3 for an early metal's d and 0.7 for a metal's p."}, "notes": ["Our DFT code projects the states on free atoms' orbitals, made orthogonal by Löwdin's method, and our own script averages over energy, so counts and shares are approximate.", "A shell's centre is the mean energy of the middle 80% of its filled states, over all its element's atoms, and its marks are the means around their 10% and 90% points. Its count includes its share of the bonds, so a formally empty shell has one too.", "What a shell has below the lowest energy that is counted, as in the 2s bands of N, O and F, is left out, so its count can be short.", "In our tests against measurement (in arXiv:1505.05245 and arXiv:2007.11150), r²SCAN put the d states of Zn and Cd 1.6 to 3.2 eV too high.", "Energies are from the valence-band top, and states are counted down to −12 eV, or −17 for Ba 5p, Zn 3d and As 4s. A shell may have gaps between its marks, so its centre is a mean and needn't be a level. Weight in a distant band can pull a mark far out, and the centre too.", "The shares of the highest filled and the lowest empty state are means over any states that are degenerate with them. Those within 0.3 eV can differ, since a flatter band nearby can outweigh that state.", "The rest of the states lies in shells that aren't named, such as most elements' outer s, or in no orbital, as between the atoms. Most metals' empty p shells aren't projected on, so their neighbours' counts and shares take in part of that weight.", "The empty d shell of Ba is projected on for the shares, and not for the counts.", "The d shell of Ba is wide enough to take in part of the neighbours' states, so its weight in the filled states can be too high.", "These states are calculated without spin–orbit coupling, which would split Ba 5p.", "The remaining notes are on the crystal's structure and ground state.", "The gap of an oxide of Zn, Cd, In or tetravalent Sn in r²SCAN is often half the real one."], "values": {"filled_shells": {"Ba 5p": {"electrons_per_atom": 5.9, "centre_eV": -13.28, "lower_mark_eV": -13.7, "upper_mark_eV": -12.6}, "Zn 3d": {"electrons_per_atom": 10.0, "centre_eV": -6.87, "lower_mark_eV": -7.2, "upper_mark_eV": -6.4}, "As 4s": {"electrons_per_atom": 1.8, "centre_eV": -10.16, "lower_mark_eV": -11.3, "upper_mark_eV": -6.4}, "As 4p": {"electrons_per_atom": 4.8, "centre_eV": -1.87, "lower_mark_eV": -4.4, "upper_mark_eV": -0.5}, "O 2p": {"electrons_per_atom": 5.3, "centre_eV": -3.48, "lower_mark_eV": -6.0, "upper_mark_eV": -2.1}}, "shares_within_0.3_eV_of_the_valence_band_top_percent": {"As 4p": 79, "Ba 5d": 8, "O 2p": 4, "Zn 3d": 4, "the rest": 5}, "shares_within_0.3_eV_of_the_conduction_band_bottom_percent": {"Ba 5d": 67, "As 4p": 6, "As 4s": 1, "Zn 3d": 1, "the rest": 25}, "shares_of_the_highest_filled_state_percent": {"As 4p": 77, "O 2p": 9, "Ba 5d": 4, "Zn 3d": 3, "the rest": 7}, "shares_of_the_lowest_empty_state_percent": {"Ba 5d": 67, "As 4p": 4, "As 4s": 1, "Zn 3d": 1, "the rest": 28}}, "structure": {"cell": {"a": 12.228, "b": 4.127, "c": 7.495, "beta": 122.56}, "sites": [["Ba", "4i", 0.4558, 0, 0.7148], ["Zn", "4i", 0.1906, 0, 0.081], ["As", "4i", 0.1907, 0, 0.7293], ["O", "2a", 0, 0, 0]], "relaxed_in": "r²SCAN", "starting_structure": "a calculated one, made by putting other elements into a structure from the Materials Project or the Crystallography Open Database and relaxing it with the learned potential PET-OMat"}, "ground_state": {"method": "r²SCAN", "program": "our DFT code", "energy_above_hull_meV_per_atom": 0, "magnetic_order": "none"}, "notes_on_the_results": {"notes": ["The highest energy at which Ba 5p holds most of the states is −12.87 eV, and the next band begins 1.65 eV above that."]}, "run_times": {"this_property": ["Our DFT code, r²SCAN single point with density of states, 2 runs (7 atoms, 7×7×7 k-mesh, 15×15×15 k-mesh for the density of states): 47 to 49 s each on 16 vCPUs (AMD EPYC).", "Of these, the runs added for the analysis of the shells (methods run: r²SCAN) used 13 vCPU-minutes.", "Of these, the runs added for the analysis of the band edges (methods run: r²SCAN) used 13 vCPU-minutes.", "A calculation may also rest on runs that weren't added for it."]}}